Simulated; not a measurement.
{"formula": "SrCeS3", "space_group": "Pnma", "property": "effective masses", "method": {"name": "r²SCAN without spin–orbit coupling or phonons, as the bare bands' conductivity masses, averaged over each edge's carriers at 300 K", "program": "The DFT code and BoltzTraP2 26.3.1"}, "notes": ["A carrier's mass is the harmonic mean over directions.", "The distance to the next band is the least at one k-point, among the states within 0.1 eV of the edge.", "A density-of-states mass gives the effective density of states at 300 K, and can lie under the conductivity mass where a band isn't parabolic.", "Values are capped at 50 mₑ. A heavier mass is only rough, and the interpolation's noise can make it far too light.", "Coordinates of k are in the reciprocal axes of the conventional cell.", "The remaining notes are on the crystal's structure and ground state.", "r²SCAN leaves the 4f electron of trivalent Ce at the Fermi level, which can make an insulator a metal. A partly filled 4f shell has several states in r²SCAN, and a calculation can end in one that is up to 0.1 eV per atom above the lowest."], "caution": "Some of these results are doubtful; see the notes after them.", "values": {"electron_mass_mₑ": 37, "electron_masses_by_direction_mₑ": {"along b": 17, "along a": 46, "along c": "over 50"}, "electron_density_of_states_mass_mₑ": 19, "effective_density_of_conduction_states_at_300_K_per_cm3": 2.1e+21, "conduction_bottom_at": "zone-boundary point k = (0.5, 0, 0)", "distance_to_the_next_conduction_band_eV": 0.0, "hole_mass_mₑ": 1.4, "hole_masses_by_direction_mₑ": {"along a": 1.0, "along b": 1.6, "along c": 2.1}, "hole_density_of_states_mass_mₑ": 1.4, "effective_density_of_valence_states_at_300_K_per_cm3": 4e+19, "valence_top_at": "Γ", "distance_to_the_next_valence_band_eV": 0.0}, "structure": {"cell": {"a": 7.554, "b": 4.166, "c": 15.69}, "sites": [["Sr", "4c", 0.1306, 0.25, 0.2059], ["Ce", "4c", 0.2638, 0.25, 0.9563], ["S", "4c", 0.0137, 0.25, 0.4048], ["S", "4c", 0.1618, 0.25, 0.7916], ["S", "4c", 0.3685, 0.25, 0.5534]], "relaxed_in": "r²SCAN", "starting_structure": "a calculated one from the Alexandria database"}, "ground_state": {"method": "r²SCAN", "program": "dft", "energy_above_hull_meV_per_atom": 20, "magnetic_order": "none"}, "notes_on_the_results": {"notes": ["Electrons, whose edge lies at the zone-boundary point k = (0.5, 0, 0): 17.4 mₑ along b, 45.7 along a and 1500 along c, with a harmonic mean of 37.5. Their density-of-states mass, with all bands and valleys, is 18.9 mₑ. Two bands meet at the edge, to within 5 meV.", "HSE06 puts the conduction bottom at zone-boundary point k = (0.5, 0.5, 0.5), so the electrons' masses may differ from these.", "The gap of these bands, 0.83 eV, is well under HSE06's with spin–orbit coupling, 1.46, so their edges may be other states than the real ones, or have other shapes.", "The conduction band may be cerium's 4f, which r²SCAN misplaces.", "The remaining notes are on the crystal's structure and ground state.", "At its size, the gap in r²SCAN is typically 20 to 40% too narrow, by our tests, and can be under half the real one.", "Its Ce comes out tetravalent, with no moment, which is doubtful in a compound without N, O, F or Cl: in our tests Ce was trivalent in all 30 such compounds that had a gap and a measured structure, though most of their formulas ask for that. So the real crystal, if it exists, may have moments on Ce, and then a narrower gap or none, whatever the method's usual error."], "on_the_method": {"known_error": "We have no test on bands as narrow as its electrons', whose masses depend strongly on the functional, and whose real carriers often hop as small polarons."}}, "run_times": {"this_property": ["r²SCAN single point with band energies, 6 runs (20 atoms, 40 k-points): from 20 s (bands at 45 k-points) to 46 s (bands at 320 k-points) on 16 vCPUs, summing to 3.2 min.", "r²SCAN single point with band energies (20 atoms, 40 k-points, bands at 1 k-point): 19 s on 4 vCPUs (AMD EPYC).", "BoltzTraP2, band interpolation and Boltzmann transport (20 atoms, 32 bands, 330 irreducible k-points): 13 s on 4 vCPUs (AMD EPYC).", "Together these used 54 vCPU-minutes."]}}